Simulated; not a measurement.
{"formula": "GeAsSe", "space_group": "Pnna", "property": "point defect", "of": {"defect": "Br on Se's site"}, "method": {"name": "DD-RSH-CAM supercell at one k-point, with the atoms relaxed from where r²SCAN+rVV10 left them after a search in PBEsol, and corrected for its size, with r²SCAN+rVV10's changes of energy in a larger supercell of 96 atoms", "program": "VASP 6.6.1, with our DFT code for the band gap and the permittivities, and pydefect 0.10.1 for the correction", "known_error": "Seventeen donors' levels were 0.19 eV from measured ones on average, but the six deeper than 0.1 eV were 0.4 off and the worst 1.7; those tests had no larger supercell and no relaxation in the hybrid."}, "notes": ["Charges from +1 to −1 were calculated, in a supercell of 48 atoms whose images lie 10.2 Å apart. There, at one mean-value k-point, away from Γ, VASP relaxed ten defect structures with PBEsol, and then, with r²SCAN+rVV10, the best at each charge that the defect held. A relaxation stops, often at its first step in the second functional, once it is predicted to gain under 4 meV more in the first or 8 meV in the second, and that gain is counted. One that runs out of steps may have up to 50 meV left. The size correction (after Kumagai and Oba) uses a static permittivity of 7.4 to 12.9 by axis.", "Only the nearest neighbours are listed, so longer bonds may be left out.", "The remaining notes are on the crystal's structure and ground state.", "The gap in r²SCAN+rVV10 is typically 20 to 30% too narrow, by our tests."], "structure": {"cell": {"a": 5.085, "b": 10.188, "c": 11.907}, "sites": [["Ge", "4c", 0.25, 0, 0.2343], ["Ge", "4d", 0.7052, 0.25, 0.25], ["As", "8e", 0.0785, 0.5855, 0.8688], ["Se", "8e", 0.0716, 0.6566, 0.39]], "relaxed_in": "r²SCAN+rVV10", "starting_structure": "a measured one from the Crystallography Open Database"}, "values": {"host_band_gap_eV": 2.56, "stable_charges": [1, -1], "further_charges_may_be_stable": true, "transition_levels": [{"charges": "+1/-1", "above_valence_band_eV": 1.74, "below_conduction_band_eV": 0.82}]}, "ground_state": {"method": "r²SCAN+rVV10", "program": "our DFT code", "energy_above_hull_meV_per_atom": 0, "magnetic_order": "none"}, "notes_on_the_results": {"notes": ["VASP then relaxed the perfect cell and three of the defect's structures in DD-RSH-CAM, on the same lattice but without dispersion forces. The perfect cell's atoms moved by up to 0.05 Å, which gained 0.23 eV, and the defect's structures were given the same moves beforehand. The valence-band top is the perfect cell's highest level, moved by r²SCAN's step from its k-point to the true top. The gap of 2.56 eV is DD-RSH-CAM's by our DFT code on r²SCAN's structure, plus the 0.11 eV by which relaxing widened it at the cell's k-point. DD-RSH-CAM's share of exact exchange falls from 100% at short range to 12% at long range, which is the inverse of the crystal's electronic permittivity, and is half way between at 0.4 Å.", "With r²SCAN+rVV10, VASP also relaxed the states that are stable or nearly so in a larger supercell, of 96 atoms whose images lie 14.4 Å apart, and corrected them likewise. That changed their energies by −0.04 eV at +1, −0.07 eV at 0 and +0.04 eV at −1. DD-RSH-CAM wasn't run in that cell, and its energies at those charges are given the same changes.", "As the Fermi level rises through the gap, the defect's charge goes from +1 to −1. (+1/−1) lies 1.74 eV above the valence-band top and 0.82 eV below the conduction-band bottom. It takes more than one electron at once, but there the charge 0 lies 0.03 eV higher, so near that a negative U isn't shown.", "Counting from the valence-band top, the study from r²SCAN+rVV10's energies, in HSE06's gap of 2.3 eV, has (+1/−1) at 1.50 eV. That puts (+1/−1) 0.77 eV below HSE06's conduction-band bottom.", "At a charge of +1, it has 2 Ge at 2.44 to 2.54 Å, where Se had 2 Ge at 2.35 Å. At a charge of −1, it has 1 Ge at 2.32 Å, where Se had 2 Ge at 2.35 Å, and one Ge atom has moved 1.6 Å away from the defect's site.", "The defect's own relaxation in DD-RSH-CAM gained 0.02 eV at +1, 0.03 eV at 0 and 0.03 eV at −1.", "The following capture's numbers are only for information, and aren't settled, since one of its two states isn't counted as stable. At a charge of −1 the defect can capture a hole from the valence-band top, which frees 1.71 eV. The atoms then move, by 16.1 amu^½ Å in mass-weighted distance, and give 0.27 eV to phonons, so the emission peaks at 1.44 eV. Of that relaxation, 0.04 eV is the correction for the cell's size, mostly for the ions' polarisation beyond it. The motion and its forces are only those within the cell. By the forces that set off that motion, the phonons' mean energy is 19 meV, and so the Huang–Rhys factor is 14. That makes the band 0.17 eV wide at half its height in the cold, and 0.29 eV at 300 K. The two states' parabolas cross 1.9 eV up, which is the classical barrier to capture without light. Any error in DD-RSH-CAM's gap passes into these energies. This capture is at the level (0/−1), 1.71 eV above the valence-band top and 0.85 eV below the conduction-band bottom. That isn't among the levels above, since the state at a charge of 0 misses being stable by 0.03 eV where it comes nearest. In that state, with one unpaired electron and 57% of the atoms' spin on one Ge and one Br, it has 2 Ge at 2.42 to 2.77 Å, where Se had 2 Ge at 2.35 Å, and lies 0.4 Å off the site."]}, "run_times": {"this_property": ["Our DFT code, r²SCAN DFPT permittivity and Born charges with their ground state (24 atoms, 36 k-points, further k-points of its own for the field's response): 82 s on 16 vCPUs (AMD EPYC).", "Our DFT code, RPA@r²SCAN dielectric matrix at one q-point with its ground state (24 atoms, 2 k-points, 2,573 empty bands, 100 eV screening cutoff): 2.3 min on 16 vCPUs (AMD EPYC).", "Our DFT code, DD-RSH-CAM single point (24 atoms, 20 k-points): 3.2 min on 32 vCPUs (AMD EPYC).", "Our DFT code, DD-RSH-CAM's screened stand-in single point with band energies (24 atoms, 20 k-points, bands at 10 k-points): 7.4 min on 32 vCPUs (AMD EPYC).", "Our DFT code, r²SCAN single point (24 atoms, 16 k-points): 13 s on 4 vCPUs (AMD EPYC).", "Our DFT code, r²SCAN single point (24 atoms, 72 k-points): 9 s on 16 vCPUs (AMD EPYC).", "Our DFT code, r²SCAN single point with band energies, 3 runs (24 atoms, 16 k-points): from 11 s (bands at 36 k-points) to 13 s (bands at 52 k-points) on 16 vCPUs (AMD EPYC), summing to 36 s.", "Our DFT code, r²SCAN single point with band energies (24 atoms, 32 k-points, bands at 4 k-points): 28 s on 4 vCPUs (AMD EPYC).", "Our DFT code, HSE06 single point with band energies (24 atoms, 20 k-points, bands at 10 k-points): 6.6 min on 32 vCPUs (AMD EPYC).", "Our DFT code, r²SCAN DFPT Γ-point phonons, permittivity and Born charges with their ground state (24 atoms, 36 k-points, further k-points of its own for the field's response): 2.3 min on 16 vCPUs (AMD EPYC).", "pydefect, finite-size charge corrections, 14 runs: 2 to 3 s each on 4 vCPUs, summing to 32 s.", "Its runs, timed or not, include those on the perfect crystal, and the semilocal search for the defect's structures."]}}